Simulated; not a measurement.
{"formula": "OsOCl2", "space_group": "Immm", "property": "Bader charges", "method": {"name": "r²SCAN+rVV10, with Bader's analysis of the density", "program": "our DFT code", "known_error": "In our tests on over 100 crystals, our DFT code's and VASP's mean charges of an element differed by 0.01 e in the median, and by about 0.3 e at most, in perchlorates, where our DFT code's match a calculation with all the electrons."}, "notes": ["A Bader charge is not an oxidation state: in a salt it's usually smaller, and in an alloy it also counts how the atoms share the space.", "Our own script averages the atoms' charges, and gives any maximum of the density on a bond between two like atoms of a non-metal or metalloid to those atoms.", "The values leave out spin–orbit coupling.", "The remaining notes are on the crystal's structure and ground state.", "Without a U, the gap in r²SCAN+rVV10 of a compound with moments on an open d shell can be several times too narrow.", "The magnetic orders were compared without spin–orbit coupling, which is strong on Os, and can change which is lowest.", "r²SCAN+rVV10 can choose the wrong magnetic order, or give one to a crystal that really has none."], "caution": "The crystal's structure or ground state is in some doubt; see the notes after the results.", "structure": {"cell": {"a": 3.59, "b": 3.694, "c": 10.991}, "sites": [["Os", "2a", 0, 0, 0], ["O", "2d", 0.5, 0, 0.5], ["Cl", "4j", 0.5, 0, 0.1435]], "relaxed_in": "r²SCAN+rVV10", "starting_structure": "a calculated one from the Materials Project"}, "values": {"mean_charges_e": {"Os": 1.73, "O": -0.93, "Cl": -0.4}, "mean_basin_volumes_Å3": {"Os": 13.3, "O": 12.4, "Cl": 23.6}}, "ground_state": {"method": "r²SCAN+rVV10", "program": "our DFT code", "energy_above_hull_meV_per_atom": 0, "magnetic_order": "antiferromagnetic"}, "notes_on_the_results": {"notes": ["The remaining notes are on the crystal's structure and ground state.", "By the formula's charges, its Os has four 5d electrons, and in an octahedron spin–orbit coupling usually leaves such an ion with no moment (J = 0). So the real crystal may well have no moments on Os, and no order of them. In our tests K₂OsBr₆ and Ba₂YIrO₆ kept their moments even with the coupling, though both are really non-magnetic (Warzanowski et al., doi:10.1103/PhysRevB.108.125120, 2023; and Hammerath et al., arXiv:1707.06027, 2017)."]}, "run_times": {"this_property": ["Our DFT code, r²SCAN+rVV10 single point with Bader charges (8 atoms, 288 k-points, spin-polarised): 21 s on 16 vCPUs (AMD EPYC)."]}}